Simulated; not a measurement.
{"formula": "In3SnBi2", "space_group": "C2/c", "property": "optical response and colour of a metal", "method": {"name": "r²SCAN+rVV10", "program": "dft", "known_error": "In our tests on 21 metals, its reflectance near 633 nm missed the measured one by 4 percentage points in the median, but by 19 to 28 in copper, TiN and AuAl₂, and in an earlier test by 38 in VN."}, "notes": ["The spectrum is that of independent particles, without local fields or spin–orbit coupling. The free electrons' damping isn't calculated, but taken as 0.1 eV. The transitions between bands are smeared by 0.1 eV, and their lifetimes, which would smooth peaks and dips, are left out.", "A reflectance is a flat surface's at normal incidence, and the colour is that of its mirror reflection in daylight. They and ε are means over polarisations. The film is free-standing and has that mean ε, and the sunlight is AM1.5G. The sphere is far smaller than the wavelength, and a value for a range is a mean over photon energy.", "The lowest plasmon is taken as the first energy at which ε₁ rises through zero with an ε₂ under 2, or under 5 if that zero is sharp. The strongest peak of energy loss can lie far higher. Over 8 eV ε₁ often grazes zero, so the plasmon can be many eV wide, and another zero could have counted. Its energy hasn't been tested against measurement."], "caution": "The crystal's structure or ground state is in some doubt; see the notes after the results.", "structure": {"cell": {"a": 7.052, "b": 9.931, "c": 9.964, "beta": 93.53}, "sites": [["In", "4e", 0, 0.1361, 0.25], ["In", "8f", 0.2274, 0.3984, 0.032], ["Sn", "4e", 0, 0.532, 0.25], ["Bi", "8f", 0.1655, 0.1704, 0.6205]], "relaxed_in": "r²SCAN+rVV10", "starting_structure": "a calculated one from the Alexandria database"}, "values": {"unscreened_plasma_energy_of_free_electrons_eV": 5.06, "least_unscreened_plasma_energy_over_polarisations_eV": 4.44, "polarisation_of_plasmon_and_onset": "in the direction in which the crystal conducts best", "lowest_plasmon_eV": 11.94, "interband_onset_eV": null, "reflectance_percent": {"450 nm": 78, "550 nm": 76, "633 nm": 76, "650 nm": 76}, "permittivity_at_633_nm": {"ε1": -24, "ε2": 33}, "interband_ε2": {"0.5 eV": 157, "0.75 eV": 100, "1 eV": 73, "1.25 eV": 59, "1.5 eV": 49, "2 eV": 32, "3 eV": 13, "5 eV": 2.4}, "plasmonic_quality_−ε1/ε2_at_633_nm": 0.73, "colour_CIELAB": {"L*": 90, "a*": 0, "b*": -2, "C*": 2}, "sunlight_absorbed_by_an_opaque_piece_percent": 22, "daylight_through_a_10_nm_film_percent": 11, "width_of_hyperbolic_range_eV": 0.0, "absorption_of_a_small_sphere_in_water_um2_per_um3": {"400 to 700 nm": 7.1, "700 to 1350 nm": 2.2}, "mean_interband_ε2_from_800_to_2500_nm": 82}, "ground_state": {"method": "r²SCAN+rVV10", "program": "dft", "energy_above_hull_meV_per_atom": 109, "magnetic_order": "none"}, "notes_on_the_results": {"notes": ["The free electrons' plasma energy is 5.06 eV (5.4 along b, 5.3 nearly perpendicular to the bc plane and 4.4 at 5° from c). The plasmon is given for light polarised in the direction in which the crystal conducts best. With the transitions between bands, the lowest plasmon lies at 11.94 eV, where that polarisation's ε₁ rises through zero and ε₂, with the free electrons' part, is 0.41.", "For light polarised in the direction in which the crystal conducts best, the ε₂ of the transitions between bands is already over 1 at 0.3 eV, the lowest energy that is looked at, so no onset is given. A clear window, in which it stays under 1 just above the plasmon, is looked for only where the plasmon lies under 5 eV.", "At 633 nm, depending on the polarisation, the reflectance runs from 74 to 79%, a contrast of 5 points.", "The absorption of a small sphere of it in water has no strong, clear peak between 0.5 and 5 eV, but rises to 81 μm² per μm³ by 5 eV. The sphere's plasmon needs ε₁ near −3.5 and a small ε₂.", "The remaining notes are on the crystal's structure and ground state.", "The crystal's relaxation moved far from the starting structure."]}, "run_times": {"this_property": ["r²SCAN+rVV10 single point with independent-particle optics (12 atoms, 180 k-points, 180 bands, k·p interpolation between the k-points): 76 s on 16 vCPUs (Intel Xeon)."]}}